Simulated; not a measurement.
{"formula": "Ni7GaSb2", "space_group": "I4/mmm", "property": "optical response and colour of a metal", "method": {"name": "r²SCAN", "program": "dft", "known_error": "In our tests on 21 metals, its reflectance near 633 nm missed the measured one by 4 percentage points in the median, but by 19 to 28 in copper, TiN and AuAl₂, and in an earlier test by 38 in VN."}, "notes": ["The spectrum is that of independent particles, without local fields or spin–orbit coupling. The free electrons' damping isn't calculated, but taken as 0.1 eV. The transitions between bands are smeared by 0.1 eV, and their lifetimes, which would smooth peaks and dips, are left out.", "A reflectance is a flat surface's at normal incidence, and the colour is that of its mirror reflection in daylight. They and ε are means over polarisations. The film is free-standing and has that mean ε, and the sunlight is AM1.5G. The sphere is far smaller than the wavelength, and a value for a range is a mean over photon energy.", "The lowest plasmon is taken as the first energy at which ε₁ rises through zero with an ε₂ under 2, or under 5 if that zero is sharp. The strongest peak of energy loss can lie far higher. Over 8 eV ε₁ often grazes zero, so the plasmon can be many eV wide, and another zero could have counted. Its energy hasn't been tested against measurement."], "values": {"unscreened_plasma_energy_of_free_electrons_eV": 3.88, "least_unscreened_plasma_energy_over_polarisations_eV": 3.71, "polarisation_of_plasmon_and_onset": "along c", "lowest_plasmon_eV": 17.03, "interband_onset_eV": null, "reflectance_percent": {"450 nm": 50, "550 nm": 63, "633 nm": 67, "650 nm": 68}, "permittivity_at_633_nm": {"ε1": -12, "ε2": 18}, "interband_ε2": {"0.5 eV": 61, "0.75 eV": 81, "1 eV": 61, "1.25 eV": 46, "1.5 eV": 32, "2 eV": 17, "3 eV": 9.9, "5 eV": 7.4}, "plasmonic_quality_−ε1/ε2_at_633_nm": 0.67, "colour_CIELAB": {"L*": 83, "a*": 0, "b*": 11, "C*": 11}, "sunlight_absorbed_by_an_opaque_piece_percent": 34, "daylight_through_a_10_nm_film_percent": 28, "width_of_hyperbolic_range_eV": 0.0, "absorption_of_a_small_sphere_in_water_um2_per_um3": {"400 to 700 nm": 21, "700 to 1350 nm": 3.4}, "mean_interband_ε2_from_800_to_2500_nm": 58}, "structure": {"cell": {"a": 3.602, "c": 21.133}, "sites": [["Ni", "2a", 0, 0, 0], ["Ni", "4d", 0, 0.5, 0.25], ["Ni", "8g", 0, 0.5, 0.0804], ["Ga", "2b", 0, 0, 0.5], ["Sb", "4e", 0, 0, 0.1652]], "relaxed_in": "r²SCAN", "starting_structure": "a calculated one from the Alexandria database"}, "ground_state": {"method": "r²SCAN", "program": "dft", "energy_above_hull_meV_per_atom": 79, "magnetic_order": "none"}, "notes_on_the_results": {"notes": ["The free electrons' plasma energy is 3.88 eV (3.7 across c and 4.2 along c). The plasmon is given for light polarised along c, where the crystal conducts best. That polarisation's ε₁ first rises through zero at 0.44 eV, but with an ε₂ of 106 that is too damped to count as a plasmon. The lowest zero that is sharp, or has little loss, is the plasmon at 17.03 eV.", "Up to 8 eV, the mean ε₂ of the transitions between bands has a local peak of 82 at 0.8 eV. For light polarised along c, the ε₂ of the transitions between bands is already over 1 at 0.3 eV, the lowest energy that is looked at, so no onset is given. A clear window, in which it stays under 1 just above the plasmon, is looked for only where the plasmon lies under 5 eV.", "At 633 nm, depending on the polarisation, it reflects 65% across c and 72% along c, a contrast of 7 points.", "The absorption of a small sphere of it in water has no strong, clear peak between 0.5 and 5 eV, but rises to 68 μm² per μm³ by 5 eV. The sphere's plasmon needs ε₁ near −3.5 and a small ε₂.", "From 3.38 eV to 4.44 eV, ε₁ is negative for one polarisation and positive for another, and that is the widest of several such stretches. But to count as hyperbolic it has to be larger in size than ε₂ in both, and no such range is 0.05 eV wide. Within that stretch it comes nearest at 4.20 eV, where ε is 2.8 + 9.6i across c and −2.8 + 6.9i along c."]}, "run_times": {"this_property": ["r²SCAN single point with independent-particle optics (10 atoms, 576 k-points, 164 bands, k·p interpolation between the k-points): 2.9 min on 4 vCPUs (Intel Xeon)."]}}